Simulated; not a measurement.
{"formula": "Cs2Rb2IrO4", "space_group": "C2/m", "property": "relaxed structure and formation energy", "method": {"name": "r²SCAN", "program": "dft", "known_error": "On oxides and halides in our tests, it missed measured formation enthalpies by 0.07 eV per atom and volumes by 1% on average. Its competing phases and elements may have used any of our builds. Put on one zero, their energies agreed within 0.13 meV per atom in nine of ten, but about one magnetic run in fifty ended in another state."}, "notes": ["A learned potential took the relaxation's first steps, and DFT finished it. No distortion of lower symmetry was looked for, except any that an order of spins or orbitals brings, so the crystal may be unstable against one.", "The values with spin–orbit coupling rest on a further run, with no atom moved and the spins started along c. All the others leave it out.", "The hull is built from a list of measured and predicted phases of these elements, in the same method. Most of those were relaxed by a learned potential and then loosely by DFT, which in a few left the potential's cell as it was.", "In our tests the cohesive energies of 22 transition metals missed by 0.4 eV per atom on average, and a compound carries its elements' errors in proportion.", "The formation energy is relative to bcc Cs, bcc Rb, fcc Ir and O₂ molecules.", "Our list of phases has no other structure of this formula, so none was compared.", "Its gap is called direct or indirect in the zone of the magnetic cell, which is twice as large as the crystal's primitive cell and folds its bands.", "With spin–orbit coupling a gap in r²SCAN is usually too narrow, so it needn't be nearer the real one than the gap without.", "The magnetic orders were compared without spin–orbit coupling, which is strong on Ir, and can change which is lowest.", "r²SCAN can choose the wrong magnetic order, or give one to a crystal that really has none."], "caution": "Some of these results are doubtful; see the notes after them.", "values": {"formation_energy_eV_per_atom": -1.343, "energy_above_hull_meV_per_atom": 0, "cohesive_energy_eV_per_atom": 3.71, "band_gap_eV": 1.05, "gap_is_direct": false, "least_direct_gap_eV": 1.07, "density_g_per_cm3": 5.58, "volume_Å3_per_atom": 22.92, "magnetic_order": "antiferromagnetic", "kind_of_order_is_decided_in_this_method": true, "net_moment_μB_per_formula_unit": 0.0, "formation_energy_with_spin_orbit_eV_per_atom": -1.347, "band_gap_with_spin_orbit_eV": 0.93, "dimensions_of_bonding": 3, "is_polar": false, "nearest_neighbours_Å": {"Ir–O": 1.92, "Rb–O": 2.77, "Cs–O": 3.01}, "neighbours": {"Cs": "6 O (2 at 3.01, 2 at 3.03 and 2 at 3.19 Å)", "Rb": "4 O (2 at 2.77 and 2 at 2.84 Å) [RbO₄, all to one side, with angles of 58, 88, 94 and 138°]", "Ir": "4 O at 1.92 Å [IrO₄ square]", "O": "1 Ir at 1.92 Å, 2 Rb at 2.77 and 2.84 Å and 3 Cs (1 at 3.01, 1 at 3.03 and 1 at 3.19 Å)"}, "shortest_distances_of_other_pairs_Å": {"Cs–Rb": 3.58, "Rb–Ir": 3.63, "Cs–Cs": 3.69, "Rb–Rb": 3.76, "Cs–Ir": 3.77}, "lowest_mixture_of_other_formulas": [{"formula": "Cs4IrO4", "space_group": "C2/m", "share_of_atoms": 0.5, "formation_energy_eV_per_atom": -1.34, "structure_is_from": "the Materials Project"}, {"formula": "Rb4IrO4", "space_group": "C2/m", "share_of_atoms": 0.5, "formation_energy_eV_per_atom": -1.343, "structure_is_by_analogy": true}], "energy_above_that_mixture_meV_per_atom": -1}, "structure": {"cell": {"a": 10.308, "b": 6.642, "c": 6.39, "beta": 109.43}, "sites": [["Cs", "4i", 0.3867, 0, 0.1709], ["Rb", "4i", 0.1931, 0, 0.5907], ["Ir", "2a", 0, 0, 0], ["O", "8j", 0.1109, 0.2038, 0.1891]], "relaxed_in": "r²SCAN", "before_relaxation": {"source": "a calculated one, made by putting other elements into a structure from the Materials Project or the Crystallography Open Database and relaxing it with the learned potential PET-OMat", "space_group": "C2/m", "cell": {"a": 10.469, "b": 6.751, "c": 6.503, "beta": 109.62}, "sites": [["Cs", "4i", 0.3852, 0, 0.1631], ["Rb", "4i", 0.1925, 0, 0.5853], ["Ir", "2a", 0, 0, 0], ["O", "8j", 0.1082, 0.2033, 0.1914]]}}, "notes_on_the_results": {"notes": ["The relaxed crystal is itself among the listed phases, one from OQMD.", "Without a U, the gap in r²SCAN of a compound with moments on an open d shell can be several times too narrow."]}, "run_times": {"relaxation_and_ground_state": ["r²SCAN single point, 8 runs: from 12 s (9 atoms, 60 k-points, light settings) to 28 s (18 atoms, 30 k-points, spin-polarised, light settings) on 4 vCPUs, summing to 2.4 min.", "r²SCAN single point, 6 runs (spin-polarised): from 6 s (18 atoms, 32 k-points, light settings) to 11 s (9 atoms, 196 k-points) on 16 vCPUs, summing to 49 s.", "r²SCAN relaxation (9 atoms, 100 k-points, spin-polarised, 6 steps): 9 s on 16 vCPUs (AMD EPYC).", "r²SCAN single point with band energies, 3 runs (18 atoms, spin-polarised): from 6 s (18 k-points, bands at 13 k-points) to 24 s (98 k-points, bands at 79 k-points) on 16 vCPUs (AMD EPYC), summing to 49 s.", "r²SCAN+SOC single point with band energies, 2 runs (18 atoms, 18 k-points): 14 s (with a search for the band edges over many further k-points) and 20 s (bands at 13 k-points) on 16 vCPUs (AMD EPYC).", "Together these used 47 vCPU-minutes."]}}